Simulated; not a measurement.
{"formula": "BaNiZn2Ga", "space_group": "P4/mmm", "property": "optical response and colour of a metal", "method": {"name": "r²SCAN", "program": "dft", "known_error": "In our tests on 21 metals, its reflectance near 633 nm missed the measured one by 4 percentage points in the median, but by 19 to 28 in copper, TiN and AuAl₂, and in an earlier test by 38 in VN."}, "notes": ["The spectrum is that of independent particles, without local fields or spin–orbit coupling. The free electrons' damping isn't calculated, but taken as 0.1 eV. The transitions between bands are smeared by 0.1 eV, and their lifetimes, which would smooth peaks and dips, are left out.", "A reflectance is a flat surface's at normal incidence, and the colour is that of its mirror reflection in daylight. They and ε are means over polarisations. The film is free-standing and has that mean ε, and the sunlight is AM1.5G. The sphere is far smaller than the wavelength, and a value for a range is a mean over photon energy.", "These are the figures of the magnetic order that is given, and can change much with that order. The plasma energy and colour can be far off if the moments are false.", "The lowest plasmon is taken as the first energy at which ε₁ rises through zero with an ε₂ under 2, or under 5 if that zero is sharp. The strongest peak of energy loss can lie far higher. Over 8 eV ε₁ often grazes zero, so the plasmon can be many eV wide, and another zero could have counted. Its energy hasn't been tested against measurement."], "caution": "The crystal's structure or ground state is in some doubt; see the notes after the results.", "structure": {"cell": {"a": 4.758, "c": 4.625}, "sites": [["Ba", "1a", 0, 0, 0], ["Ni", "1d", 0.5, 0.5, 0.5], ["Zn", "2e", 0, 0.5, 0.5], ["Ga", "1c", 0.5, 0.5, 0]], "relaxed_in": "r²SCAN", "starting_structure": "a calculated one from the Alexandria database"}, "values": {"unscreened_plasma_energy_of_free_electrons_eV": 3.51, "least_unscreened_plasma_energy_over_polarisations_eV": 3.22, "polarisation_of_plasmon_and_onset": "along c", "lowest_plasmon_eV": 12.09, "interband_onset_eV": null, "reflectance_percent": {"450 nm": 59, "550 nm": 57, "633 nm": 54, "650 nm": 52}, "permittivity_at_633_nm": {"ε1": 12, "ε2": 26}, "interband_ε2": {"0.5 eV": 9.1, "0.75 eV": 8.6, "1 eV": 15, "1.25 eV": 16, "1.5 eV": 16, "2 eV": 26, "3 eV": 13, "5 eV": 6.3}, "colour_CIELAB": {"L*": 80, "a*": -2, "b*": -2, "C*": 3}, "sunlight_absorbed_by_an_opaque_piece_percent": 49, "daylight_through_a_10_nm_film_percent": 17, "width_of_hyperbolic_range_eV": 0.0, "absorption_of_a_small_sphere_in_water_um2_per_um3": {"400 to 700 nm": 13, "700 to 1350 nm": 4.4}, "mean_interband_ε2_from_800_to_2500_nm": 13}, "ground_state": {"method": "r²SCAN", "program": "dft", "energy_above_hull_meV_per_atom": 75, "magnetic_order": "ferromagnetic"}, "notes_on_the_results": {"notes": ["The free electrons' plasma energy is 3.51 eV (3.2 across c and 4.0 along c). The plasmon is given for light polarised along c, where the crystal conducts best. That polarisation's ε₁ first rises through zero at 0.75 eV, but with an ε₂ of 14 that is too damped to count as a plasmon. The lowest zero that is sharp, or has little loss, is the plasmon at 12.09 eV.", "Up to 8 eV, the mean ε₂ of the transitions between bands has a local peak of 27 at 2.1 eV. For light polarised along c, the ε₂ of the transitions between bands is already over 1 at 0.3 eV, the lowest energy that is looked at, so no onset is given. A clear window, in which it stays under 1 just above the plasmon, is looked for only where the plasmon lies under 5 eV.", "At 633 nm, depending on the polarisation, it reflects 50% across c and 60% along c, a contrast of 9 points by the unrounded values.", "The absorption of a small sphere of it in water has no strong, clear peak between 0.5 and 5 eV, but rises to 79 μm² per μm³ by 5 eV. The sphere's plasmon needs ε₁ near −3.5 and a small ε₂.", "From 2.06 eV to 2.44 eV, ε₁ is negative for one polarisation and positive for another. But to count as hyperbolic it has to be larger in size than ε₂ in both, and no such range is 0.05 eV wide. Within that stretch it comes nearest at 2.28 eV, where ε is 6.0 + 27i across c and −5.1 + 24i along c.", "The remaining notes are on the crystal's structure and ground state.", "DFT often gives a metal weak moments that the real one lacks, so this one's may not be real."]}, "run_times": {"this_property": ["r²SCAN single point with independent-particle optics (5 atoms, 864 k-points, 75 bands, k·p interpolation between the k-points, spin-polarised): 3.3 min on 4 vCPUs (Intel Xeon)."]}}